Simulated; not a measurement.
{"formula": "ZrCoBi", "space_group": "F-43m", "property": "point defect", "of": {"defect": "interstitial H"}, "method": {"name": "r²SCAN supercell at one k-point, searched from several starting structures in PBEsol, corrected for its size, and set against HSE06's band edges", "program": "VASP 6.6.1, with our DFT code for the band edges and the permittivity, and pydefect 0.10.1 for the correction", "known_error": "Hydrogen's levels were 0.07 eV from measured ones on average in eight semiconductors; formation energies were 0.5 eV off for Schottky and Frenkel pairs, nearly all in halides, and a like calculation of neutral oxygen vacancies was 0.8 eV off."}, "notes": ["Charges from +1 to −1 were calculated, in a supercell of 48 atoms whose images lie 10.7 Å apart. There, at one mean-value k-point, away from Γ, VASP relaxed ten defect structures with PBEsol, and then, with r²SCAN, the best at each charge that the defect held. A relaxation stops, often at its first step in the second functional, once it is predicted to gain under 4 meV more in the first or 8 meV in the second, and that gain is counted. One that runs out of steps may have up to 50 meV left. The size correction (after Kumagai and Oba) uses a static permittivity of 28.", "H₂ is taken as no richer than at 1000 K and 1 bar, and all else is at 0 K."], "caution": "Some of these results are doubtful; see the notes after them.", "values": {"host_band_gap_eV": 1.31, "stable_charges": [1, -1], "further_charges_may_be_stable": true, "transition_levels": [{"charges": "+1/-1", "above_valence_band_eV": 1.22, "below_conduction_band_eV": 0.09}], "formation_energy_with_fermi_level_at_valence_band_top_eV": {"+1": 0.43, "-1": 2.87}, "formation_energy_with_fermi_level_in_mid_gap_eV": 1.09, "growth_for_these_energies": {"favours_the_defect": "most", "chemical_potentials_from_elements_at_0_K_eV": {"H": -0.71}, "in_equilibrium_with": ["H₂ gas at 1000 K and 1 bar"]}}, "structure": {"cell": {"a": 6.184}, "sites": [["Zr", "4a", 0, 0, 0], ["Co", "4c", 0.25, 0.25, 0.25], ["Bi", "4b", 0.5, 0.5, 0.5]], "relaxed_in": "r²SCAN", "starting_structure": "a calculated one from the Materials Project"}, "ground_state": {"method": "r²SCAN", "program": "our DFT code", "energy_above_hull_meV_per_atom": 0, "magnetic_order": "none"}, "notes_on_the_results": {"notes": ["Aligned by the mean electrostatic potential, HSE06's valence-band top lies 0.26 eV below r²SCAN's, and its conduction-band bottom 0.08 eV below r²SCAN's, whose gap is 1.13 eV with the supercell's settings. These values leave out spin–orbit coupling, which narrows the ground state's gap by 0.03 eV. Unless it is said below, a deep level stays put while those edges move, so its depth changes by that edge's shift.", "The level (+1/−1) takes more than one electron at once, but there the charge 0 lies 0.07 eV higher by a hydrogen-like estimate, so near that a negative U isn't shown.", "At a charge of +1, it has 1 Co at 1.52 Å. At a charge of −1, it has 4 Zr at 2.41 to 2.53 Å and 4 Bi at 2.76 to 2.82 Å.", "The level (+1/−1) lies so near the conduction-band bottom that the charge −1 may not be stable. Only its likeliest places were calculated, so a lower one may have been missed. Only the nearest neighbours are listed, so longer bonds may be left out. HSE06 may make the gap of a non-magnetic compound of Co far too wide, as it does pyrite's by over 1 eV, so levels may lie nearer one edge or both than is given. The edges' error also passes into the formation energies of charged states, and of those with a shallow or localised carrier.", "The remaining notes are on the crystal's structure and ground state.", "Spin–orbit coupling narrows the gap in r²SCAN little, if at all. In our tests on such compounds of Pb, Bi or Po, that gap was typically 20 to 30% narrower than HSE06's, which may itself be too wide."]}, "run_times": {"this_property": ["Our DFT code, r²SCAN single point (3 atoms, 6×6×6 k-mesh): 4 s on 4 vCPUs (AMD EPYC).", "Our DFT code, HSE06 single point with band energies (3 atoms, 6×6×6 k-mesh, bands at 2 k-points): 18 s on 16 vCPUs (AMD EPYC).", "Our DFT code, r²SCAN single point with band energies (3 atoms, 7×7×7 k-mesh, bands at 4 k-points): 5 s on 4 vCPUs (AMD EPYC).", "Our DFT code, r²SCAN DFPT Γ-point phonons, permittivity and Born charges with their ground state (3 atoms, 6×6×6 k-mesh, further k-points of its own for the field's response): 10 s on 4 vCPUs (AMD EPYC).", "pydefect, finite-size charge corrections, 10 runs: 2 to 3 s each on 4 vCPUs, summing to 22 s.", "Its runs, timed or not, include those on the perfect crystal, and any on an element, but not those behind its hull of competing phases."]}}